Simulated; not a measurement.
{"material": "I4/mmm Sm₂O₂Te(101) on Pnma GeSe(100)", "family": "junctions of semiconductors and insulators", "design": {"substrate": "GeSe", "film": "Sm2O2Te", "fit": 1}, "method": "One abrupt interface between two stoichiometric slabs in vacuum, at 0 K, with the film strained to the substrate. Indices are on the axes of each space group's standard setting. Each crystal was relaxed beforehand in r²SCAN+rVV10 in VASP. The learned potential PET-MAD ranked its faces and endings, and with D3 chose the arrangement, and but for magnetic metals and some other magnets set the film's thinning and inner displacements and each slab's far face, which DFT holds as they are. r²SCAN+rVV10 in our DFT code (PAW, 480 eV, dipole correction) relaxed up to 6 Å on each side of the interface, and the same atoms of each slab alone, for up to three pairs of endings. The values are those of the pair with the highest work of separation less the cost of its two cuts, which is the potential's less what the bare slabs gain in DFT. Band edges are those of the unstrained bulk crystals in HSE06, plus any spin–orbit shift from r²SCAN in VASP, lined up by the atoms' potentials in each slab's middle, and followed to the interface along any field there.", "check_against_measurements": {"summary": "The valence offsets were compared with published measurements on 103 pairs, whatever face was measured, and the conduction offsets on 40, many of them derived from measured gaps. They were 0.91 and 0.93 eV off (root mean square). Half of the valence offsets were within 0.38 eV, but 19 missed by over 1 eV, and the worst by 3.9 eV. Sorted afterwards, those with a face that is said to be made neutral by a partly filled plane, or with a warning of a field, did no better than predicting no change, and those with a gap of over 6 eV were about 1.2 eV off. The work and the dipole are unchecked. About a fifth of the library was added after this comparison: most of its magnets, ordered alloys and semimetals, every crystal of over 24 atoms, and those with Pr, Nd or a noble gas.", "properties": {"valence offset": {"bar": "missed, with a mean error in a change of 0.92 eV, against a bar of 0.35 and 1.76 for predicting no change", "least_change_taken_as_resolved": "0.95 eV"}, "conduction offset": {"bar": "missed, with a mean error in a change of 0.70 eV, against a bar of 0.35 and 1.42 for predicting no change", "least_change_taken_as_resolved": "0.95 eV"}}}, "known_limit": "Where our DFT code holds a lanthanide's 4f shell in the core, it uses pslibrary's PAW files with an added f projector. That projector was set by agreement with VASP, so a repeat in VASP isn't wholly independent.", "warnings": ["The 4f electrons of Sm are held in the core, as for a trivalent atom, by pslibrary's PAW files with an added f projector that was set by agreement with VASP.", "Nothing tests how far the two crystals would react in time, or whether this interface could be grown. Other faces, endings or oxygen contents can give very different values."], "caution": "Some of these results are doubtful; see the notes after them.", "substrate": {"formula": "GeSe", "space_group": "Pnma", "lattice_lengths_A": [10.904, 3.785, 4.571], "face": "(100)", "cells_in_the_ending": 1, "outer_planes_before_relaxing": "GeSe, GeSe at 2.6 Å", "on_the_relaxed_bare_face": "each element's outermost atom lies at a depth of 0.0 Å for Ge and 0.2 Å for Se", "hse06_gap_eV": 1.33, "r2scan_rvv10_gap_without_spin_orbit_coupling_eV": 1.04, "spin_orbit_coupling_included": true, "bare_ionisation_energy_eV": 4.97, "bare_electron_affinity_eV": 3.63}, "film": {"formula": "Sm2O2Te", "space_group": "I4/mmm", "lattice_lengths_A": [3.991, 3.991, 12.676], "face": "(101)", "cells_in_the_ending": 1, "outer_planes_before_relaxing": "Sm, O at 0.3 Å, Te at 1.3 Å, O at 2.2 Å", "on_the_relaxed_bare_face": "each element's outermost atom lies at a depth of 0.0 Å for Sm, 0.0 Å for O and 1.0 Å for Te", "note": "The lattice lengths are the unstrained crystal's, and the bare levels the strained film's.", "hse06_gap_eV": 2.03, "r2scan_rvv10_gap_without_spin_orbit_coupling_eV": 1.81, "spin_orbit_coupling_included": true, "bare_ionisation_energy_eV": 3.07, "bare_electron_affinity_eV": 1.05}, "fit": "4 cells of Sm₂O₂Te(101) on 6 of GeSe(100), with [13-1] along [021], in 103.8 Å² and 220 atoms; the film is strained by −0.9% and −1.2% in the plane and +0.6% along its normal", "values": {"valence_offset_eV": 0.52, "conduction_offset_eV": 1.22, "work_of_separation_J_per_m2": 0.71, "shortest_distance_across_A": 1.83, "interface_dipole_eV": -1.37, "alignment": "staggered (type II), with the lower conduction edge in GeSe and the higher valence edge in Sm₂O₂Te"}, "standard_errors": {}, "definitions": {"valence_offset_eV": "The film's valence edge less the substrate's.", "conduction_offset_eV": "The film's conduction edge less the substrate's.", "work_of_separation_J_per_m2": "The energy to part the interface into two relaxed slabs, with the film still strained.", "shortest_distance_across_A": "The shortest distance between an atom of the substrate and one of the film.", "interface_dipole_eV": "How far joining raises the film's levels against the substrate's, from where a common vacuum level puts them."}, "search": ["the learned potential PET-MAD, with D3's dispersion, relaxed 32 placings, and has a work of separation of 0.68 J/m² for this one", "GeSe ends, before relaxing and in one cell of its face, in GeSe, GeSe at 2.6 Å", "Sm₂O₂Te ends, before relaxing and in one cell of its face, in Sm, O at 0.3 Å, Te at 1.3 Å, O at 2.2 Å", "the potential has no spin, and was given Y in place of Sm"], "other_endings": [], "bonding": "shortest distance across 1.83 Å (O–Ge, the film's atom first); contacts within 1.17 times their covalent radii and 0.7 Å of both atoms' shortest: O–Ge 1.0 per nm² at 1.83 Å, Sm–Se 3.9 per nm² at 2.94–3.26 Å, Sm–Ge 4.8 per nm² at 3.26–3.61 Å", "structure": {"cell_A": [[7.571, 4.571, 0.0], [-7.571, 9.142, 0.0], [0.0, 0.0, 57.6]], "symbols": "Ge Se Se Ge Ge Se Se Ge Ge Se Se Ge Ge Se Se Ge Ge Se Se Ge Ge Se Se Ge Ge Se Se Ge Ge Se Se Ge Ge Se Se Ge Ge Se Se Ge Ge Se Se Ge Ge Se Se Ge Ge Se Se Ge Ge Se Se Ge Ge Se Se Ge Ge Se Se Ge Ge Se Se Ge Ge Se Se Ge Ge Se Se Ge Ge Se Se Ge Ge Se Se Ge Ge Se Se Ge Ge Se Se Ge Ge Se Se Ge Ge Se Se Ge Ge Se Se Ge Ge Se Se Ge Ge Se Se Ge Ge Se Se Ge Ge Se Se Ge Sm O Te O Sm Sm O Te O Sm Sm O Te O Sm Sm O Te O Sm Sm O Te O Sm Sm O Te O Sm Sm O Te O Sm Sm O Te O Sm Sm O Te O Sm Sm O Te O Sm Sm O Te O Sm Sm O Te O Sm Sm O Te O Sm Sm O Te O Sm Sm O Te O Sm Sm O Te O Sm Sm O Te O Sm Sm O Te O Sm Sm O Te O Sm Sm O Te O Sm", "substrate_atoms": 120, "positions_from_the_learned_potential_A": [[-0.95, 7.39, 6.63], [-2.84, 9.11, 6.84], [-0.95, 6.83, 9.1], [-2.84, 5.12, 9.32], [-0.95, 8.61, 12.15], [-2.84, 6.91, 12.41], [-0.95, 4.62, 14.64], [-2.84, 6.33, 14.91], [-0.95, 7.39, 17.6], [-2.84, 9.09, 17.87], [-0.95, 6.81, 20.09], [-2.84, 5.1, 20.36], [-0.95, 8.61, 23.05], [-2.84, 6.91, 23.32], [-0.95, 4.62, 25.55], [-2.84, 6.33, 25.81], [-0.92, 7.46, 28.59], [-2.81, 9.15, 28.91], [-0.99, 6.69, 31.13], [-2.9, 5.07, 31.56], [-0.95, 11.96, 6.63], [4.73, 4.54, 6.84], [-0.95, 11.4, 9.1], [-2.84, 9.69, 9.32], [6.62, 4.04, 12.15], [-2.84, 11.48, 12.41], [-0.95, 9.19, 14.64], [-2.84, 10.9, 14.91], [-0.95, 11.96, 17.6], [4.73, 4.52, 17.87], [-0.95, 11.38, 20.09], [-2.84, 9.67, 20.36], [6.62, 4.04, 23.05], [-2.84, 11.48, 23.32], [-0.95, 9.19, 25.55], [-2.84, 10.9, 25.81], [-0.93, 11.97, 28.57], [4.76, 4.56, 28.65], [-0.94, 11.52, 31.15], [-2.83, 9.88, 31.36], [2.83, 2.82, 6.63], [0.94, 4.54, 6.84], [2.84, 2.26, 9.1], [-6.63, 9.69, 9.32], [2.84, 4.04, 12.15], [0.95, 2.34, 12.41], [-4.73, 9.19, 14.64], [0.95, 1.75, 14.91], [2.84, 2.82, 17.6], [0.95, 4.52, 17.87], [2.84, 2.23, 20.09], [-6.62, 9.67, 20.36], [2.84, 4.04, 23.05], [0.95, 2.34, 23.32], [-4.73, 9.19, 25.55], [0.95, 1.75, 25.81], [2.81, 2.89, 28.42], [0.91, 4.54, 28.85], [2.88, 2.41, 30.98], [-6.49, 9.78, 31.18], [2.83, 7.39, 6.63], [0.94, 9.11, 6.84], [2.84, 6.83, 9.1], [0.94, 5.12, 9.32], [2.84, 8.61, 12.15], [0.95, 6.91, 12.41], [2.84, 4.62, 14.64], [0.95, 6.33, 14.91], [2.84, 7.39, 17.6], [0.95, 9.09, 17.87], [2.84, 6.81, 20.09], [0.95, 5.1, 20.36], [2.84, 8.61, 23.05], [0.95, 6.91, 23.32], [2.84, 4.62, 25.55], [0.95, 6.33, 25.81], [2.84, 7.47, 28.58], [0.95, 9.15, 28.94], [2.83, 6.63, 31.1], [0.9, 4.93, 31.5], [-4.74, 7.39, 6.63], [-6.63, 9.11, 6.84], [-4.73, 6.83, 9.1], [0.94, 9.69, 9.32], [-4.73, 8.61, 12.15], [0.95, 11.48, 12.41], [2.84, 9.19, 14.64], [0.95, 10.9, 14.91], [-4.73, 7.39, 17.6], [-6.62, 9.09, 17.87], [-4.73, 6.81, 20.09], [0.95, 9.67, 20.36], [-4.73, 8.61, 23.05], [0.95, 11.48, 23.32], [2.84, 9.19, 25.55], [0.95, 10.9, 25.81], [-4.68, 7.42, 28.66], [-6.59, 9.13, 28.79], [-4.77, 6.81, 31.24], [0.89, 9.74, 31.46], [-0.95, 2.82, 6.63], [-2.84, 4.54, 6.84], [-0.95, 2.26, 9.1], [4.73, 5.12, 9.32], [-0.95, 4.04, 12.15], [4.73, 6.91, 12.41], [6.62, 4.62, 14.64], [4.73, 6.33, 14.91], [-0.95, 2.82, 17.6], [-2.84, 4.52, 17.87], [-0.95, 2.23, 20.09], [4.73, 5.1, 20.36], [-0.95, 4.04, 23.05], [4.73, 6.91, 23.32], [6.62, 4.62, 25.55], [4.73, 6.33, 25.81], [-0.96, 2.87, 28.61], [-2.87, 4.54, 29.0], [-0.93, 2.17, 31.16], [4.73, 4.83, 31.16], [2.03, 9.43, 50.97], [0.41, 10.9, 50.96], [-4.32, 8.9, 50.02], [2.24, 10.12, 49.01], [0.65, 11.68, 48.83], [1.77, 1.71, 47.47], [0.19, 10.17, 47.21], [-4.61, 7.88, 46.32], [1.92, 2.17, 45.36], [0.3, 10.64, 45.02], [-6.08, 9.7, 43.79], [-3.92, 10.18, 43.45], [-4.95, 6.75, 42.49], [1.58, 1.03, 41.53], [-3.82, 10.65, 41.19], [-6.43, 8.56, 39.95], [-4.26, 9.04, 39.61], [2.28, 10.18, 38.66], [-6.32, 9.03, 37.78], [-4.12, 9.47, 37.46], [0.79, 12.07, 36.16], [-4.58, 7.91, 35.95], [2.0, 9.2, 34.9], [-6.59, 8.17, 34.1], [-4.43, 8.48, 33.88], [-1.75, 10.57, 50.97], [4.2, 2.9, 50.96], [-0.54, 0.9, 50.02], [-1.54, 11.27, 49.01], [4.43, 3.68, 48.83], [-2.02, 2.85, 47.47], [-3.59, 11.31, 47.21], [6.75, 4.45, 46.32], [-1.86, 3.31, 45.36], [4.09, 2.64, 45.02], [5.27, 6.27, 43.79], [-0.13, 2.18, 43.45], [-1.16, 12.46, 42.49], [5.37, 6.75, 41.53], [-0.04, 2.65, 41.19], [4.93, 5.14, 39.95], [-0.47, 1.04, 39.61], [-1.5, 11.33, 38.66], [5.03, 5.6, 37.78], [-0.33, 1.48, 37.48], [4.57, 4.11, 36.11], [6.75, 4.5, 35.97], [-1.87, 10.29, 34.94], [4.81, 4.9, 34.01], [7.01, 5.14, 33.94], [2.03, 2.57, 50.97], [0.41, 4.04, 50.96], [3.25, 6.62, 50.02], [2.24, 3.27, 49.01], [0.65, 4.83, 48.83], [1.77, 8.56, 47.47], [0.19, 3.32, 47.21], [2.96, 5.59, 46.32], [1.92, 9.02, 45.36], [0.3, 3.79, 45.02], [1.49, 7.41, 43.79], [3.65, 7.89, 43.45], [2.62, 4.46, 42.49], [1.58, 7.89, 41.53], [3.75, 8.37, 41.19], [1.14, 6.28, 39.95], [3.31, 6.76, 39.61], [2.28, 3.33, 38.66], [1.26, 6.75, 37.77], [3.47, 7.2, 37.5], [0.8, 5.26, 36.1], [2.98, 5.67, 35.96], [1.94, 2.25, 34.9], [1.05, 6.03, 33.99], [3.24, 6.45, 33.99], [-1.75, 3.72, 50.97], [-3.37, 5.19, 50.96], [-0.54, 7.76, 50.02], [-1.54, 4.41, 49.01], [-3.14, 5.97, 48.83], [-2.02, 9.7, 47.47], [-3.59, 4.46, 47.21], [-0.82, 6.74, 46.32], [-1.86, 10.17, 45.36], [-3.48, 4.93, 45.02], [-2.3, 8.56, 43.79], [-0.13, 9.03, 43.45], [-1.16, 5.6, 42.49], [-2.2, 9.03, 41.53], [-0.04, 9.51, 41.19], [-2.64, 7.42, 39.95], [-0.47, 7.9, 39.61], [-1.5, 4.47, 38.66], [-2.52, 7.89, 37.78], [-0.33, 8.35, 37.49], [-2.96, 6.38, 36.13], [-0.77, 6.82, 35.95], [-1.77, 3.43, 35.05], [-2.74, 7.07, 34.04], [-0.6, 7.54, 33.94]], "relaxed_positions_A": [[-0.95, 7.39, 6.63], [-2.84, 9.11, 6.84], [-0.95, 6.83, 9.1], [-2.84, 5.12, 9.32], [-0.95, 8.61, 12.15], [-2.84, 6.91, 12.41], [-0.95, 4.62, 14.64], [-2.84, 6.33, 14.91], [-0.95, 7.39, 17.6], [-2.84, 9.09, 17.87], [-0.95, 6.81, 20.09], [-2.84, 5.1, 20.36], [-0.95, 8.61, 23.05], [-2.84, 6.91, 23.32], [-0.95, 4.62, 25.55], [-2.84, 6.33, 25.81], [-0.9, 7.26, 28.66], [-2.8, 9.01, 28.86], [-1.01, 6.57, 31.15], [-2.92, 4.95, 31.46], [-0.95, 11.96, 6.63], [4.73, 4.54, 6.84], [-0.95, 11.4, 9.1], [-2.84, 9.69, 9.32], [6.62, 4.04, 12.15], [-2.84, 11.48, 12.41], [-0.95, 9.19, 14.64], [-2.84, 10.9, 14.91], [-0.95, 11.96, 17.6], [4.73, 4.52, 17.87], [-0.95, 11.38, 20.09], [-2.84, 9.67, 20.36], [6.62, 4.04, 23.05], [-2.84, 11.48, 23.32], [-0.95, 9.19, 25.55], [-2.84, 10.9, 25.81], [-0.94, 11.96, 28.51], [4.77, 4.57, 28.57], [-0.93, 11.48, 31.08], [-2.83, 9.85, 31.25], [2.83, 2.82, 6.63], [0.94, 4.54, 6.84], [2.84, 2.26, 9.1], [-6.63, 9.69, 9.32], [2.84, 4.04, 12.15], [0.95, 2.34, 12.41], [-4.73, 9.19, 14.64], [0.95, 1.75, 14.91], [2.84, 2.82, 17.6], [0.95, 4.52, 17.87], [2.84, 2.23, 20.09], [-6.62, 9.67, 20.36], [2.84, 4.04, 23.05], [0.95, 2.34, 23.32], [-4.73, 9.19, 25.55], [0.95, 1.75, 25.81], [2.78, 2.93, 28.3], [0.93, 4.51, 28.77], [2.91, 2.4, 30.86], [-6.45, 9.79, 31.08], [2.83, 7.39, 6.63], [0.94, 9.11, 6.84], [2.84, 6.83, 9.1], [0.94, 5.12, 9.32], [2.84, 8.61, 12.15], [0.95, 6.91, 12.41], [2.84, 4.62, 14.64], [0.95, 6.33, 14.91], [2.84, 7.39, 17.6], [0.95, 9.09, 17.87], [2.84, 6.81, 20.09], [0.95, 5.1, 20.36], [2.84, 8.61, 23.05], [0.95, 6.91, 23.32], [2.84, 4.62, 25.55], [0.95, 6.33, 25.81], [2.84, 7.33, 28.59], [0.93, 9.01, 28.92], [2.81, 6.52, 31.05], [0.84, 4.92, 32.33], [-4.74, 7.39, 6.63], [-6.63, 9.11, 6.84], [-4.73, 6.83, 9.1], [0.94, 9.69, 9.32], [-4.73, 8.61, 12.15], [0.95, 11.48, 12.41], [2.84, 9.19, 14.64], [0.95, 10.9, 14.91], [-4.73, 7.39, 17.6], [-6.62, 9.09, 17.87], [-4.73, 6.81, 20.09], [0.95, 9.67, 20.36], [-4.73, 8.61, 23.05], [0.95, 11.48, 23.32], [2.84, 9.19, 25.55], [0.95, 10.9, 25.81], [-4.69, 7.32, 28.65], [-6.56, 9.07, 28.71], [-4.8, 6.72, 31.19], [0.85, 9.68, 31.38], [-0.95, 2.82, 6.63], [-2.84, 4.54, 6.84], [-0.95, 2.26, 9.1], [4.73, 5.12, 9.32], [-0.95, 4.04, 12.15], [4.73, 6.91, 12.41], [6.62, 4.62, 14.64], [4.73, 6.33, 14.91], [-0.95, 2.82, 17.6], [-2.84, 4.52, 17.87], [-0.95, 2.23, 20.09], [4.73, 5.1, 20.36], [-0.95, 4.04, 23.05], [4.73, 6.91, 23.32], [6.62, 4.62, 25.55], [4.73, 6.33, 25.81], [-0.89, 2.89, 28.48], [-2.88, 4.47, 28.92], [-0.91, 2.14, 31.04], [4.74, 4.85, 31.09], [2.02, 9.55, 51.13], [0.4, 11.02, 51.12], [-4.34, 9.03, 50.18], [2.23, 10.25, 49.16], [0.64, 11.81, 48.99], [1.76, 1.83, 47.63], [0.18, 10.29, 47.36], [-4.62, 8.0, 46.47], [1.91, 2.29, 45.52], [0.29, 10.76, 45.18], [-6.1, 9.82, 43.94], [-3.93, 10.3, 43.6], [-4.96, 6.87, 42.64], [1.57, 1.15, 41.69], [-3.83, 10.77, 41.35], [-6.44, 8.69, 40.11], [-4.27, 9.16, 39.77], [2.27, 10.3, 38.81], [-6.33, 9.15, 37.86], [-4.11, 9.64, 37.54], [0.76, 12.14, 36.23], [-4.59, 8.06, 35.97], [1.97, 9.29, 35.03], [-6.63, 8.2, 34.08], [-4.47, 8.61, 33.83], [-1.76, 10.69, 51.13], [4.19, 3.02, 51.12], [-0.55, 1.03, 50.18], [-1.55, 11.39, 49.16], [4.42, 3.81, 48.99], [-2.03, 2.97, 47.63], [-3.6, 11.44, 47.36], [6.74, 4.57, 46.47], [-1.87, 3.43, 45.52], [4.08, 2.77, 45.18], [5.26, 6.39, 43.94], [-0.14, 2.3, 43.6], [-1.17, 12.58, 42.64], [5.35, 6.87, 41.69], [-0.05, 2.77, 41.35], [4.92, 5.26, 40.11], [-0.48, 1.16, 39.77], [-1.52, 11.45, 38.81], [5.01, 5.73, 37.85], [-0.33, 1.65, 37.55], [4.53, 4.19, 36.16], [6.75, 4.64, 35.98], [-1.87, 10.42, 35.0], [4.77, 4.99, 34.0], [7.0, 5.23, 33.87], [2.02, 2.69, 51.13], [0.4, 4.17, 51.12], [3.24, 6.74, 50.18], [2.23, 3.39, 49.16], [0.64, 4.95, 48.99], [1.76, 8.68, 47.63], [0.18, 3.44, 47.36], [2.95, 5.72, 46.47], [1.91, 9.14, 45.52], [0.29, 3.91, 45.18], [1.47, 7.53, 43.94], [3.64, 8.01, 43.6], [2.61, 4.58, 42.64], [1.57, 8.01, 41.69], [3.74, 8.49, 41.35], [1.13, 6.4, 40.11], [3.3, 6.88, 39.77], [2.27, 3.45, 38.81], [1.24, 6.86, 37.87], [3.46, 7.39, 37.58], [0.79, 5.31, 36.24], [2.95, 5.84, 35.94], [1.94, 2.39, 34.92], [1.01, 6.01, 33.8], [3.37, 6.67, 33.94], [-1.76, 3.84, 51.13], [-3.38, 5.31, 51.12], [-0.55, 7.88, 50.18], [-1.55, 4.53, 49.16], [-3.15, 6.09, 48.99], [-2.03, 9.83, 47.63], [-3.6, 4.58, 47.36], [-0.83, 6.86, 46.47], [-1.87, 10.29, 45.52], [-3.49, 5.05, 45.18], [-2.31, 8.68, 43.94], [-0.14, 9.15, 43.6], [-1.17, 5.72, 42.64], [-2.22, 9.15, 41.69], [-0.05, 9.63, 41.35], [-2.65, 7.54, 40.11], [-0.48, 8.02, 39.77], [-1.52, 4.59, 38.81], [-2.53, 8.0, 37.85], [-0.32, 8.52, 37.56], [-2.99, 6.45, 36.18], [-0.74, 6.94, 35.92], [-1.71, 3.59, 35.01], [-2.78, 7.16, 34.03], [-0.68, 7.76, 33.87]], "largest_force_eV_per_A": 0.067}, "notes_on_the_results": {"warnings": ["The calculated cell of GeSe differs in shape from its measured one by over 5%, so the fit and the strains may not be the real crystal's."]}, "run_times": ["structure search with the learned potential PET-MAD and D3 (220 atoms): 358 s on 16 vCPUs (AMD EPYC).", "r²SCAN+rVV10 potentials and edges of a bulk crystal in our DFT code, 2 runs (5 to 8 atoms): 7 to 14 s each on 16 vCPUs (AMD EPYC, Intel Xeon).", "HSE06 band edges of a bulk crystal in our DFT code (8 atoms): 10 s on 16 vCPUs (AMD EPYC).", "HSE06 band edges of a bulk crystal in our DFT code (5 atoms): 119 s on 16 vCPUs (AMD EPYC).", "r²SCAN+rVV10 relaxation of a slab in our DFT code, 3 runs (100 to 220 atoms): 90 to 1,841 s each on 16 vCPUs (AMD EPYC, Intel Xeon).", "r²SCAN+rVV10 single point of a slab in our DFT code (220 atoms): 447 s on 60 vCPUs (Intel Xeon).", "r²SCAN+rVV10 single point of a slab in our DFT code, 2 runs (100 to 120 atoms): 142 to 306 s each on 16 vCPUs (Intel Xeon)."]}